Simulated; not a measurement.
{"formula": "B", "space_group": "R-3m", "property": "phonon-limited carrier mobility", "of": {"carriers": "electrons"}, "method": {"name": "Iterated Boltzmann equation with all phonons and electron–phonon matrix elements in PBEsol at the structure given, dipoles and quadrupoles included, on bands that our own script fitted to HSE06's, without spin–orbit coupling", "program": "ABINIT 10.8.3, and our DFT code for HSE06's bands", "known_error": "It leaves out defects, dopants and two-phonon scattering, and in our tests on ten mobilities it gave 0.7 to 3.2 times the measured value, and typically 1.7 times."}, "notes": ["The conductivity mass is the harmonic mean over three axes.", "Values without an axis are means over directions.", "The acoustic phonons' share is that of the resistivity's mean over directions, on the coarser mesh of wavevectors.", "The remaining notes are on the crystal's structure and ground state.", "The gap in r²SCAN is typically 20 to 30% too narrow, by our tests."], "caution": "Some of these results are doubtful; see the notes after them.", "values": {"drift_mobility_300K_cm2_per_V_s": 270, "drift_mobility_by_axis_300K_cm2_per_V_s": {"a": 340, "c": 130}, "weighted_mobility_300K_cm2_per_V_s": 730, "diffusion_coefficient_300K_cm2_per_s": 7.0, "momentum_relaxation_time_300K_fs": 120, "acoustic_branches_share_of_resistance_to_nearest_5_percent": 20, "conductivity_mass_300K_in_electron_masses": 0.8, "conductivity_mass_by_axis_300K_in_electron_masses": {"a": 0.63, "c": 1.7}, "density_of_states_mass_of_all_valleys_300K_in_electron_masses": 2.0, "effective_density_of_states_300K_1e19_per_cm3": 6.9, "modelled_seebeck_coefficient_at_1e18_per_cm3_300K_microvolt_per_K": -560, "modelled_highest_power_factor_300K_microwatt_per_cm_K2": 120, "electronic_permittivity": 8.6, "static_permittivity": 8.7}, "structure": {"cell": {"a": 4.899, "c": 12.514}, "sites": [["B", "18h", 0.1185, 0.8815, 0.3914], ["B", "18h", 0.1371, 0.8629, 0.1424]], "relaxed_in": "r²SCAN", "starting_structure": "a measured one from the Crystallography Open Database"}, "ground_state": {"method": "r²SCAN", "program": "our DFT code", "energy_above_hull_meV_per_atom": 0, "magnetic_order": "none"}, "notes_on_the_results": {"notes": ["The power factor isn't converged with the carriers' mesh of wavevectors.", "Of the electrons, 43% lie in one valley at Γ, 38% in six valleys near k = (0, 0.57, 0.39) in the cell's reciprocal vectors (36 meV further from the gap) and 19% in three valleys at the zone-boundary point k = (0, 0.5, 1) in the cell's reciprocal vectors (48 meV further from the gap). HSE06 can misplace one valley against another by 0.1 eV, which could change the mobility severalfold. The valleys' places and number are PBEsol's.", "The permittivities are PBEsol's, with its gap widened by 0.63 eV, as much as HSE06 widens it between PBEsol's edges. The atoms' motion adds next to nothing to the permittivity, so the optical phonons set up almost no electric field.", "The Seebeck coefficient and the power factor are from a model with these carriers alone, in which the conductivity is a power of the energy, fitted to the Boltzmann equation's solution. The power factor is the highest within the doping that the model covers, at about 10²⁰ per cm³. The model leaves out scattering by dopants, screening by their carriers, and phonon drag. In our tests on 19 samples of seven crystals, within the doping that it covers, it gave 0.3 to 1.4 times the measured Seebeck coefficients, and typically 0.8 times. It gave 1.2 to 6 times four measured power factors. With a third as many wavevectors the power factor is 25% higher, so it isn't converged and is probably too high.", "With PBEsol's own bands (conductivity mass 0.99 mₑ) and electronic permittivity (9.4), the mobility would be about 0.45 times as high. With a third as many wavevectors for the carriers, the mobility is 11% higher, so a finer mesh would probably lower it further. That is for the mean. The coarser mesh gives 370 in the basal plane and 140 along c.", "The power factor's model takes all the valleys as one band. Where some lie a little further from the gap, as here, that can leave it too low, by as much as half.", "The remaining notes are on the crystal's structure and ground state.", "Learned potentials relaxed some other structures of this formula and put them higher, and DFT didn't calculate them, so one may still be lower."]}, "run_times": {"this_property": ["ABINIT, PBEsol search for band valleys with its ground state (12 atoms): 2.4 min on 32 vCPUs (AMD EPYC).", "ABINIT, PBEsol DFPT electron–phonon coupling with its ground state and iterative Boltzmann mobilities (12 atoms, 4×4×4 q-mesh, k-meshes up to 26×26×26 near the band edge): 3.4 h on 60 vCPUs (AMD EPYC)."]}}